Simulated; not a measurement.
{"formula": "Y4Sb3Se", "space_group": "Cmmm", "property": "Mössbauer parameters", "of": {"nucleus": "121Sb"}, "method": {"name": "r²SCAN+rVV10", "program": "dft", "known_error": "In our tests its isomer shifts missed 16 measured ones by 0.5 mm/s on average, and its quadrupole couplings missed 83 measured ones of various elements, three of them Sb's, by 10% in the median."}, "notes": ["The parameters are for atoms at rest. Velocities are for the γ ray of 37.13 keV. The coupling is eQVzz, for the ground level's tabulated quadrupole moment Q of −543 mb (Stone, IAEA, INDC(NDS)-0833, 2021). A site's number counts its element's sites in the structure's order.", "The isomer shift is against InSb, from the density at the nucleus by a straight line that is fitted to the measured shifts of 16 sites. In our tests that line put InSb itself at +0.47 mm/s, and not at zero. How well it ranks similar crystals hasn't been tested.", "Spin–orbit coupling is left out, which can move the gradients at and beside Sb. In our tests it moved some heavy elements' by next to nothing, and Bi's in Bi₂Se₃ by over half."], "structure": {"cell": {"a": 8.599, "b": 12.167, "c": 4.302}, "sites": [["Y", "4g", 0.2465, 0, 0], ["Y", "4j", 0, 0.2477, 0.5], ["Sb", "2c", 0.5, 0, 0.5], ["Sb", "4e", 0.25, 0.25, 0], ["Se", "2d", 0, 0, 0.5]], "relaxed_in": "r²SCAN+rVV10", "starting_structure": "a calculated one from the Alexandria database"}, "values": {"sites": {"Sb1": {"isomer_shift_mm_per_s": 1.62, "quadrupole_coupling_mm_per_s": -0.53, "Vzz_1e21_V_per_m2": 1.2, "asymmetry": 0.12, "Vzz_axis": "along a"}, "Sb2": {"isomer_shift_mm_per_s": 1.61, "quadrupole_coupling_mm_per_s": -0.89, "Vzz_1e21_V_per_m2": 2.04, "asymmetry": 0.49, "Vzz_axis": "at 36° to its shortest bond (to Y)"}}, "mean_isomer_shift_mm_per_s": 1.61}, "ground_state": {"method": "r²SCAN+rVV10", "program": "dft", "energy_above_hull_meV_per_atom": 5, "magnetic_order": "none"}, "notes_on_the_results": {"notes": ["By Löwdin's projections, Sb1's valence shell holds 1.51 s and 4.00 p electrons, of which the p orbital along the axis of Vzz holds 1.34 electrons, and the two across it 1.33 each on average; Sb2's valence shell holds 1.50 s and 4.01 p electrons, of which the p orbital along the axis of Vzz holds 1.34 electrons, and the two across it 1.34 each on average. These counts move charge from anions to cations, so they compare only between sites with like neighbours, and to about 0.03 electron. In our tests an imbalance of under 0.2 electron followed the gradient poorly. In a few test crystals an s electron was worth about −19 mm/s of shift, and a p electron +1."]}, "run_times": {"this_property": ["r²SCAN+rVV10 single point with electric field gradients, 2 runs (8 atoms): 14 s (864 k-points) and 24 s (1,920 k-points) on 16 vCPUs (AMD EPYC).", "r²SCAN+rVV10 single point (8 atoms, 384 k-points): 35 s on 4 vCPUs (AMD EPYC).", "Together these used 12 vCPU-minutes."]}}